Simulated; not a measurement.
{"formula": "Ag3Au3Zn10", "space_group": "P-62m", "property": "orbital make-up of the electronic states", "method": {"name": "r²SCAN, with Löwdin's projections of the states", "program": "our DFT code", "known_error": "In our tests on 61 crystals, our DFT code and VASP agreed within 0.05 eV on a centre and 1 point on a share nine times in ten, but another choice of orbitals often changes a share by 10 to 60% of itself, and typically moves a centre by 0.1 eV, or by 0.3 for an early metal's d and 0.7 for a metal's p."}, "notes": ["Our DFT code projects the states on free atoms' orbitals, made orthogonal by Löwdin's method, and our own script averages over energy, so counts and shares are approximate.", "A shell's centre is the mean energy of the middle 80% of its filled states, over all its element's atoms, and its marks are the means around their 10% and 90% points. Its count includes its share of the bonds, so a formally empty shell has one too.", "In our tests against measurement (in arXiv:1505.05245 and arXiv:2007.11150), r²SCAN put the d states of Zn and Cd 1.6 to 3.2 eV too high.", "Energies are from the Fermi level, and states are counted down to −12 eV, or −17 for Zn 3d. A shell may have gaps between its marks, so its centre is a mean and needn't be a level. Weight in a distant band can pull a mark far out, and the centre too.", "Densities of states are of both spins, and are converged to about 5%, except beside narrow peaks and in dips. Those at the Fermi level are averaged over about 0.1 eV, so beside a steep edge they take in its tail.", "These states are calculated without spin–orbit coupling, which would split Au 5d."], "caution": "Some of these results are doubtful; see the notes after them.", "values": {"filled_shells": {"Ag 4d": {"electrons_per_atom": 9.9, "centre_eV": -5.51, "lower_mark_eV": -7.1, "upper_mark_eV": -4.4}, "Au 5d": {"electrons_per_atom": 9.8, "centre_eV": -5.25, "lower_mark_eV": -7.2, "upper_mark_eV": -4.1}, "Zn 3d": {"electrons_per_atom": 10.0, "centre_eV": -7.72, "lower_mark_eV": -8.2, "upper_mark_eV": -6.9}}, "states_at_the_fermi_level_per_eV_per_atom": 0.18, "mean_states_per_eV_per_atom_in_ranges_from_the_fermi_level": {"−1.5 to 0 eV": 0.28, "−0.3 to 0 eV": 0.21, "0 to 0.3 eV": 0.17, "0 to 1.5 eV": 0.23}, "shares_at_the_fermi_level_percent": {"Au 5d": 3, "Ag 4d": 2, "Zn 3d": 1, "the rest": 93}, "states_at_the_fermi_level_per_eV_per_atom_of_its_element": {"Ag 4d": 0.023, "Au 5d": 0.032, "Zn 3d": 0.004}}, "structure": {"cell": {"a": 7.632, "c": 5.079}, "sites": [["Ag", "3f", 0.4003, 0, 0], ["Au", "3g", 0.617, 0, 0.5], ["Zn", "3f", 0.7935, 0, 0], ["Zn", "3g", 0.2461, 0, 0.5], ["Zn", "4h", "1/3", "2/3", 0.2512]], "relaxed_in": "r²SCAN", "starting_structure": "a calculated one from the Alexandria database"}, "ground_state": {"method": "r²SCAN", "program": "our DFT code", "energy_above_hull_meV_per_atom": 82, "magnetic_order": "none"}, "notes_on_the_results": {"notes": ["Within 1.5 eV of the Fermi level the density of states, per eV and atom and averaged over about 0.1 eV, is highest (0.36) at −1.00 eV. Within 1.5 eV of the Fermi level it is lowest (0.17) at +0.20 eV.", "The rest of the states lies in shells that aren't named, such as most elements' outer s, or in no orbital, as between the atoms. At the Fermi level it is so large that the named shells are a poor description. Most metals' empty p shells aren't projected on, so their neighbours' counts and shares take in part of that weight."]}, "run_times": {"this_property": ["Our DFT code, r²SCAN single point with density of states (16 atoms, 252 k-points, 1,300-point k-mesh for the density of states): 1.9 min on 16 vCPUs (Intel Xeon)."]}}